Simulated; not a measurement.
{"formula": "InAlS3", "space_group": "Cmc2_1", "property": "one free layer's structure and bands, and the energy to peel it off the crystal", "method": {"name": "r²SCAN+rVV10, with HSE06 for the gap that is marked so", "program": "dft", "known_error": "In our tests its exfoliation energies lay within the wide scatter of measurements for three crystals and 35% under the one measurement for a fourth, the gaps of 11 monolayers were on average a fifth narrower than tunnelling spectra give on a substrate (which itself narrows them), and the ionisation energies of three dichalcogenides were within 0.15 eV of the usual values on a substrate, so that with the narrow gaps their affinities came out 0.4 to 0.6 eV too large, while wide-gap BN's ionisation energy was 1.5 eV too small. Those tests were all without HSE06."}, "notes": ["X lies along the layer's a, and Y along its b.", "The layer's values leave out spin–orbit coupling.", "The shortest contact between the crystal's layers is S–S.", "The layer was relaxed with about 14 Å of vacuum between its images, keeping its symmetry, and wasn't tested for distortions or unstable vibrations. Its cell is converged to about 0.3% by its stress, with any steps made between relaxations in fixed cells.", "The space group and the ground state are the bulk crystal's, as are the sizes of the errors in the later notes, though their warnings about the method hold for the layer too.", "The remaining notes are on the crystal's structure and ground state.", "The gap in r²SCAN+rVV10 is typically 20 to 30% too narrow, by our tests."], "caution": "Some of these results are doubtful; see the notes after them.", "values": {"exfoliation_energy_meV_per_Å2": 20.0, "exfoliation_energy_meV_per_atom": 46, "layer_band_gap_eV": 2.57, "layer_gap_is_direct": null, "layer_least_direct_gap_eV": 2.59, "layer_least_direct_gap_at": "Γ", "layer_band_gap_hse06_eV": 3.13, "layer_ionisation_energy_eV": 6.73, "layer_electron_affinity_eV": 4.16, "layer_magnetic_order": "none", "layer_thickness_between_outermost_nuclei_Å": 6.62, "layer_strain_when_freed_percent": {"least": -0.5, "greatest": 0.2}, "layer_spacing_in_the_crystal_Å": 9.06, "shortest_contact_between_layers_Å": 3.71}, "structure": {"free_layer": {"layer_group_in_its_standard_setting": "pm2_1n", "cell": {"a": 3.736, "b": 6.163, "gamma": 90.0}, "columns": ["element", "x", "y", "height_Å"], "atoms": [["In", 0.5, 0.522, -2.307], ["In", 0.0, 0.022, 2.307], ["Al", 0.0, 0.9776, -1.479], ["Al", 0.5, 0.4776, 1.479], ["S", 0.0, 0.7178, -3.311], ["S", 0.5, 0.1363, -2.613], ["S", 0.5, 0.7653, -0.263], ["S", 0.0, 0.2653, 0.263], ["S", 0.0, 0.6363, 2.613], ["S", 0.5, 0.2178, 3.311]], "relaxed_in": "r²SCAN+rVV10"}, "bulk_crystal": {"cell": {"a": 3.756, "b": 18.111, "c": 6.151}, "sites": [["In", "4a", 0, 0.1163, 0], ["Al", "4a", 0, 0.3294, 0.0484], ["S", "4a", 0, 0.1085, 0.3883], ["S", "4a", 0, 0.2328, 0.7684], ["S", "4a", 0, 0.4346, 0.2968]], "relaxed_in": "r²SCAN+rVV10", "starting_structure": "a calculated one from the Alexandria database"}}, "ground_state": {"method": "r²SCAN+rVV10", "program": "dft", "energy_above_hull_meV_per_atom": 77, "magnetic_order": "none"}, "notes_on_the_results": {"notes": ["The layer's gap comes out indirect, with its valence top at Γ and its conduction bottom at a point 0.3 of the way from Γ to Y, but by under 0.1 eV, too little for the method to settle.", "In HSE06, by the DFT code, at the same positions and without spin–orbit coupling, the layer's gap is 3.13 eV, direct or nearly so. The crystal's gap in HSE06 is 3.01 eV.", "The remaining notes are on the crystal's structure and ground state.", "Another structure of this formula, one from the Materials Project in space group P6_1, lies 73 meV per atom below the crystal."]}, "run_times": {"this_property": ["r²SCAN+rVV10 single point, 8 runs (10 atoms): from 10 s (72 k-points) to 20 s (24 k-points, cell with vacuum) on 4 vCPUs (AMD EPYC), summing to 1.9 min.", "r²SCAN+rVV10 relaxation in a fixed cell, 4 runs (10 atoms, 24 k-points, cell with vacuum): from 20 s to 34 s (both of those: 5 steps) on 4 vCPUs (AMD EPYC), summing to 1.9 min.", "r²SCAN+rVV10 single point with band energies (10 atoms, 24 k-points, bands at 57 k-points, cell with vacuum): 18 s on 16 vCPUs (AMD EPYC).", "r²SCAN+rVV10 single point with band energies, 3 runs (10 atoms, 24 k-points, cell with vacuum): from 23 s (bands at 8 k-points) to 25 s (bands at 7 k-points) on 4 vCPUs (AMD EPYC), summing to 71 s.", "HSE06 single point with band energies, 2 runs (10 atoms): 20 s (48 k-points, bands at 4 k-points) and 36 s (24 k-points, bands at 3 k-points, cell with vacuum) on 16 vCPUs (AMD EPYC).", "Together these used 40 vCPU-minutes."]}}